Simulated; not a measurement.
{"formula": "CsBiBeCl6", "space_group": "P3", "property": "spin–orbit splittings at the band edges", "method": {"name": "r²SCAN with spin–orbit coupling", "program": "dft", "known_error": "In our tests on 11 semiconductors with no atom heavier than tellurium, r²SCAN's split-off energies were typically 5% under the measured ones (in Carrier and Wei, arXiv:cond-mat/0403409), while its gaps are usually too narrow, and its spin splittings have had only one test against measurement (Sakano et al., arXiv:1205.3005)."}, "notes": ["The bands, and so the gap, were made self-consistent with spin–orbit coupling, with no atom moved.", "Coordinates of k are in the reciprocal axes of the conventional cell.", "The remaining notes are on the crystal's structure and ground state.", "Without spin–orbit coupling, the gap in r²SCAN+rVV10 of a compound of Pb, Bi or Po can be far wider than the real one, as it is in PbTe and Bi₂Te₃.", "With spin–orbit coupling a gap in r²SCAN+rVV10 is usually too narrow, so it needn't be nearer the real one than the gap without."], "caution": "The crystal's structure or ground state is in some doubt; see the notes after the results.", "values": {"r²SCAN_gap_without_the_coupling_eV": 4.27, "r²SCAN_gap_with_the_coupling_eV": 3.38, "valence_top_at": "near k = (0.08, 0.08, 0)", "conduction_bottom_at": "near k = (0.67, −0.33, 0.08)", "valence_spin_splitting_meV": 31, "conduction_spin_splitting_meV": 310}, "structure": {"cell": {"a": 6.959, "c": 6.35}, "sites": [["Cs", "1a", 0, 0, 0], ["Bi", "1b", "1/3", "2/3", 0.3186], ["Be", "1c", "2/3", "1/3", 0.5516], ["Cl", "3d", 0.0019, 0.4808, 0.0849], ["Cl", "3d", 0.3561, 0.251, 0.561]], "relaxed_in": "r²SCAN+rVV10", "starting_structure": "a calculated one from the Alexandria database"}, "ground_state": {"method": "r²SCAN+rVV10", "program": "dft", "energy_above_hull_meV_per_atom": 86, "magnetic_order": "none"}, "notes_on_the_results": {"notes": ["Without the coupling, the conduction edge at M has three levels within 993 meV. With it, the second pair of levels there lies 1.49 eV higher than the first, and the third 2.04 eV higher. The closest fit to one threefold level has a split-off energy of 1.62 eV. That doesn't count as a value, since levels so far apart may be unrelated, and fit by chance.", "Without the coupling, the valence edge isn't a threefold level that lies clear of the other bands, so it gets no split-off energy.", "Spins at the valence edge: the band's two branches lie 31 meV apart. The edge lies 0.151 Å⁻¹ from Γ, where time reversal makes them meet, and 42 meV higher than the band there. That is more than the splitting, so the edge has been moved by something else, and no linear coefficient describes it. Close to Γ the band's branches part by 2αk, with α of 0.30 eV Å across [0 0 1] and next to nothing along it, which doesn't count as the edge's.", "Spins at the conduction edge: the band's two branches lie 314 meV apart, with their spins along [0 0 1]. The edge is a valley away from the k-points at which time reversal makes them meet, so it has no linear coefficient. Of such points the band comes nearest to the edge at A, 60 meV higher, near which its branches part by 2αk, with α of 0.32 eV Å across [0 0 1] and 0.19 along it.", "The remaining notes are on the crystal's structure and ground state.", "The crystal's relaxation moved far from the starting structure.", "The crystal's strongest bonds, judged by their lengths, formed layers before its relaxation, and now form a three-dimensional network."]}, "run_times": {"this_property": ["r²SCAN single point, 2 runs (9 atoms): 9 s (4×4×4 k-mesh) and 18 s (150 k-points) on 4 vCPUs (Intel Xeon).", "r²SCAN single point with band energies, 2 runs (9 atoms, 4×4×4 k-mesh): 29 s (bands at 70 k-points) and 30 s (bands at 66 k-points) on 4 vCPUs (Intel Xeon).", "r²SCAN+SOC single point with band energies (9 atoms, 4×4×4 k-mesh, with a search for the band edges over many further k-points): 44 s on 16 vCPUs (Intel Xeon).", "Together these used 17 vCPU-minutes."]}}